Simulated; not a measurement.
{"formula": "RbBr", "space_group": "Fm-3m", "property": "the optical frequencies, with the atoms that move in each", "method": {"name": "lattice dynamics at Γ, starting from the crystal as relaxed in AM05", "program": "VASP 6.6.1", "run_in": "AM05", "as_run": ["VASP calculated the vibrations at Γ from displacements in AM05, for the relaxed crystal."], "in_general": "The harmonic frequencies at the zone centre of the primitive cell are calculated in the ground state's own method and magnetic order, for a metal or an insulator. They leave out the longitudinal shift, anharmonicity and the rest of the zone, so they can't show that a crystal is stable. Against 15 or more crystals' measurements, r²SCAN's and HSE06's highest frequency was typically 2 or 3% off, more if soft. Our DFT code gives the force constants, or VASP the forces on displaced atoms, from which our own scripts take them. The scripts impose the crystal's symmetry and the acoustic sum rule, and find the modes."}, "notes": ["VASP calculated the vibrations at Γ from displacements in AM05, for the relaxed crystal."], "values": {"lowest_optical_vibration_at_Γ_in_cm⁻¹": 74, "highest_vibration_at_Γ_without_the_longitudinal_shift_in_cm⁻¹": 74}, "structure": {"cell": {"a": 6.976}, "sites": [["Rb", "4a", 0, 0, 0], ["Br", "4b", 0.5, 0.5, 0.5]], "relaxed_in": "AM05", "starting_structure": "a measured one from the Crystallography Open Database"}, "notes_on_the_results": {"notes": ["Optical vibrations at Γ in cm⁻¹: 74 (×3). Its kinetic energy is 52% Br and 48% Rb. In a polar crystal these are the transverse frequencies.", "Each element's frequency in cm⁻¹, if one of its atoms moved in every primitive cell, all in step, with the other atoms held, as a root mean square over sites and directions: Rb 52 and Br 53. The root mean square of all the frequencies at Γ, with the three acoustic ones as zero, is 52 cm⁻¹."]}, "run_times": {"this_calculation": ["VASP, AM05 forces in one displaced cell for Γ phonons, 2 runs (2 atoms, 5×5×5 k-mesh): 35 to 37 s each on 16 vCPUs (AMD EPYC)."]}}